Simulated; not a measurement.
{"fragment": "CH2CH2I", "formula": "C2H4I", "covered_by": "Br*, 6 in the cell, or 5.3 a nm²", "face": "Mo(110)", "about": "Part of a network of reactions for the thermal atomic layer deposition of Mo on itself. The slab was cut from the crystal at rev-vdW-DF2's lattice (a = 3.149 Å), and is 6.7 Å thick, with its lowest 50% of atoms held. In rev-vdW-DF2's tests of this slab with Cl, CO and an adatom, a finer k-mesh than the energies' moved an energy of adsorption by up to 0.03 eV (1.5%), a wider cell (where the site was the same) by 0.02 eV (0.8%), and more held layers by 0.02 eV (0.9%), where the percentages are of those energies' mean size. ", "method": "Plane-wave PAW DFT in our DFT code. rev-vdW-DF2 made the structures and vibrations, from starts that learned potentials proposed, and r²SCAN+rVV10, optB88-vdW and RPBE are single points on those structures. optB88-vdW is close kin to rev-vdW-DF2, so their agreement shows little. RPBE has no dispersion, so it binds large fragments too weakly, to the slab and to each other. A star marks what is adsorbed. Energies are electronic, with no zero-point energy unless they say so. PET-MAD ran with D3 dispersion. The slab is Mo64, with its lowest 32 atoms held, in a cell of 1.12 nm² by 25 Å, with a dipole correction. Its k-mesh is 2×2 shifted for structures and 3×3 for energies, which are extrapolated from a Gaussian smearing of 0.2 eV. Each energy had a search for lower electronic states. rev-vdW-DF2's also tested for a magnet, and the other methods have spin only where it found one. In a bond or a structure the slab's atoms are marked (s) and the layer's (l), and z is from the slab's highest atom under the layer alone. Atoms count as bonded within 1.22 times the sum of their covalent radii plus 0.1 Å, and hollows of different stacking aren't told apart. Wavenumbers are with the slab held still, so by the reduced mass the stretch of a bond to one of its atoms is too low, by up to about half where that atom is much the lighter. The layer is held still too, so the stretch of a heavy atom's bond to one of its light atoms can be several times too low. The layer's copies are spectators, and whatever the equation names is added to them. Every structure has that same count, which stay whole on the slab but are arranged anew, and its energy is taken against the layer alone, as its own search arranged it, which needn't be the lowest way. What is added can squeeze the spectators into the rest of a small cell, which can cost more than on a wide face at this coverage. Only a metal atom that is added, bare or in a complex, may bond to spectators, and not if one of its ligands is their like. Any other bond to one counts as another species, and so as another step. Whether such a layer would form, or last at a process's temperature, isn't tested here.", "the_layer_alone_in_rev-vdW-DF2": {"copies_by_their_bonds": {"Br to 3 Mo": 6}}, "known_errors": ["Against 9 binding energies of H, O and small molecules on Ru, Rh and Ir, derived from measurements, the mean absolute error was 0.33 eV (29% of the mean size) in rev-vdW-DF2, 0.49 (43%) in r²SCAN+rVV10, 0.33 (29%) in optB88-vdW and 0.29 (25%) in RPBE. In rev-vdW-DF2, all of them were too strong. RPBE's error is mostly that of NH₃ and two alkanes, which it binds too weakly or not at all. In rev-vdW-DF2, 7 differences between them of over 0.2 eV (0.61 on average) were 25% off, and 100% had the right sign. So rev-vdW-DF2 missed our pass mark (0.2 eV and 25%, with differences under 50% off and 85% right in sign). Trends between faces are barely tested. No measured case had a halogen, a precursor or a large ligand, or was on Mo or a compound.", "That check is of clean faces. Among spectators only two values were checked, water's binding among O on Ru and CO's barrier to burning among O on Rh (with 0.44 of a layer, against the measured 0.5), and the mean absolute error was 0.18 eV (20% of the mean size) in rev-vdW-DF2, 0.33 (37%) in r²SCAN+rVV10, 0.18 (21%) in optB88-vdW and 0.27 (30%) in RPBE. These are too few for a pass.", "A lower arrangement may exist. A fragment that is no step's reactant has seldom had such a start.", "Of 161 random states and tops on covered faces, a search twice as long from another seed found one lower by over 0.1 eV for 29 (18%), by 1.12 eV at most, and only a higher one for 25. It found one for 1 of the 2 that had none.", "In 14 random cases with no spin in the narrower cells, VASP's r²SCAN+rVV10 gave the saddles' heights over their two ends within 0.008 eV of this program's on average (1.0% of their mean size), and 0.04 eV at worst."], "search": "The learned potential PET-MAD relaxed 72 starts, and then 32 changes to the lowest. Some were set aside, as it broke up (27 starts). Another learned potential relaxed the lowest again. DFT relaxed 4 of the proposed structures.", "reaction": "2 CH4(g) + HI(g) → CH2CH2I* + 2.5 H2(g)", "its_energy_eV": {"covered": {"rev-vdW-DF2": 1.04, "r²SCAN+rVV10": 1.15, "optB88-vdW": 1.02, "RPBE": 2.7, "range": "1.68 eV, 114% of their mean size (0.13 eV without RPBE)", "signs": "agree"}, "clean": {"rev-vdW-DF2": 0.86, "r²SCAN+rVV10": 0.93, "optB88-vdW": 0.85, "RPBE": 1.88}}, "rise_from_the_clean_face_eV": {"rev-vdW-DF2": 0.18, "r²SCAN+rVV10": 0.22, "optB88-vdW": 0.17, "RPBE": 0.81, "range": "0.64 eV, 186% of their mean size (0.05 eV without RPBE)", "signs": "agree"}, "in_rev-vdW-DF2": {"bonded": "C to 2 Mo; H to 1 Mo; I to 1 Mo", "bonded_on_the_clean_face": "C to 3 Mo; H to 1 Mo (×2)", "bonds_to_the_slab_Å": {"C1–Mo(s)": [2.33, 2.43], "H2–Mo(s)": [2.1], "I7–Mo(s)": [2.73]}, "own_bonds_Å": {"C1–H2": 1.14, "C1–H3": 1.11, "C1–C4": 1.51, "C4–H5": 1.1, "C4–H6": 1.1, "C4–I7": 2.26}, "bader_charge_e": -0.44, "bader_charges_e": {"C1": -0.36, "H2": -0.05, "H3": 0.04, "C4": -0.12, "H5": 0.04, "H6": 0.03, "I7": -0.02}, "work_function_eV": {"the_layer_alone": 4.43, "with_it": 4.05}, "wavenumbers_cm-1": "47 62 112 124 274 289 333 424 489 751 984 989 1027 1116 1237 1328 1401 2546 2905 2959 3039", "to_the_nearest_spectators_Å": ["H3–Br(l) 2.61", "H2–Br(l) 3.18", "C1–Br(l) 3.29"], "structure_Å": "C1 0.00 0.00 2.03; H2 -1.13 0.18 2.01; H3 0.36 0.97 2.41; C4 0.25 -0.96 3.16; H5 1.32 -1.09 3.40; H6 -0.34 -0.77 4.07; I7 -0.40 -3.06 2.62; Mo(s) -1.21 0.00 -0.08; Mo(s) 1.39 -0.02 0.15; Mo(s) -0.39 -2.63 -0.07; Br(l) -0.51 3.41 2.09; Br(l) -3.85 1.82 2.10; Br(l) 3.20 0.74 2.10"}, "doubts": ["Some of these results are doubtful; see the notes after them."], "notes_on_the_results": {"doubts": ["In rev-vdW-DF2 1 of 4 starts of CH2CH2I* didn't stay as they were. The lowest of those became C2H4* + I*, 0.64 eV below the given state, which may be short-lived.", "In rev-vdW-DF2 4 of 5 starts of CH2CH2I* on the clean face didn't stay as they were. The lowest of those became C2H4* + I*, 3.02 eV below the given state, which may be short-lived."]}, "run_times": ["a search for a fragment's layers with the learned potential PET-MAD (78 atoms): 1,186 s on 16 vCPUs (AMD EPYC).", "anneals by molecular dynamics, and relaxations with a learned potential, and not DFT (70 atoms): 137 s on one shared H100.", "relaxations with a learned potential, and not DFT, 2 runs (70 to 77 atoms): 1 s each on one shared H100.", "rev-vdW-DF2 relaxation of a slab in our DFT code, 9 runs (70 to 77 atoms): 35 to 725 s each on 16 vCPUs (AMD EPYC, Intel Xeon).", "rev-vdW-DF2 single point on a slab in our DFT code, with a search for lower electronic states, 5 runs (70 to 77 atoms): 18 to 619 s each on 16 vCPUs (AMD EPYC, Intel Xeon).", "a search for a fragment's poses with the learned potential PET-MAD (71 atoms): 497 s on 16 vCPUs (AMD EPYC).", "a search for a fragment's poses among spectators with the learned potential PET-MAD (77 atoms): 344 s on 16 vCPUs (AMD EPYC).", "r²SCAN+rVV10 single point on a slab in our DFT code, with a search for lower electronic states, 2 runs (70 to 77 atoms): 139 to 193 s each on 16 vCPUs (AMD EPYC).", "optB88-vdW single point on a slab in our DFT code, with a search for lower electronic states, 2 runs (70 to 77 atoms): 56 to 65 s each on 16 vCPUs (AMD EPYC, Intel Xeon).", "RPBE single point on a slab in our DFT code, with a search for lower electronic states, 2 runs (70 to 77 atoms): 48 to 154 s each on 16 vCPUs (Intel Xeon).", "rev-vdW-DF2 force constants of an adsorbate by finite differences in our DFT code, 2 runs (77 atoms): 238 to 642 s each on 16 vCPUs (AMD EPYC, Intel Xeon)."]}